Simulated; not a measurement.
{"formula": "ZnSc2Se4", "space_group": "Fd-3m", "property": "surface energy and band edges", "of": {"face": "(1 1 1)", "termination": "half a plane of Sc, with Zn at 0.79 Å beneath it as cut"}, "method": {"name": "r²SCAN on a slab, with HSE06 for the band edges that are marked so", "program": "dft", "known_error": "In our tests on ten faces, ionisation energies were on average 0.4 eV off in HSE06 and 0.8 in r²SCAN, and up to 1.1 and 1.7 too low (MgO), and seven faces' affinities 0.3 and 0.4 eV off on average, and up to 0.9 and 1.2; the surface energy is untested."}, "notes": ["The cut leaves half of one plane on each side, and a face that ends in a whole plane can have very different values.", "The cut breaks 5.7 Sc–Se (2.70 Å) and 3.8 Zn–Se (2.47 Å) bonds per nm², for the two new faces together.", "The slab is bare and stoichiometric. A learned potential (PET-OMat) chose its cut and starting positions, from which r²SCAN relaxed it, with its middle held. A reconstruction may have been missed."], "caution": "Some of these results are doubtful; see the notes after them.", "structure": {"origin_choice": 2, "cell": {"a": 10.999}, "sites": [["Zn", "8a", 0.125, 0.125, 0.125], ["Sc", "16d", 0.5, 0.5, 0.5], ["Se", "32e", 0.2545, 0.2545, 0.2545]], "relaxed_in": "r²SCAN", "starting_structure": "a calculated one from the Materials Project", "slab": {"atoms": 84, "thickness_A": 19.1, "surface_cell": {"a": 7.78, "b": 13.47, "gamma": 90.0}}}, "values": {"surface_energy_J_per_m2": 0.68, "ionisation_energy_eV": 4.66, "electron_affinity_eV": 4.14, "ionisation_energy_hse06_eV": 4.91, "electron_affinity_hse06_eV": 3.9, "gap_at_face_eV": 0.52, "tensile_surface_stress_averaged_over_directions_N_per_m": -0.3, "outer_atoms_move_out_from_slab_middle_A": {"Sc": -0.47}}, "ground_state": {"method": "r²SCAN", "program": "dft", "energy_above_hull_meV_per_atom": 14, "magnetic_order": "none"}, "notes_on_the_results": {"notes": ["Relaxing moves Zn atoms by up to 1.1 Å, so the values are of a face that has rearranged, and may no longer end as it was cut.", "The remaining notes are on the crystal's structure and ground state.", "At its size, the gap in r²SCAN is typically 20 to 40% too narrow, by our tests, and can be under half the real one."]}, "run_times": {"this_property": ["The learned potential PET-OMat, first guess at the structure, which DFT may not use (14 atoms): 7 s on 4 vCPUs (Intel Xeon).", "The learned potential PET-OMat, screening and relaxations of candidate slabs, 3 runs (at most 128 atoms): from 63 s (1 face) to 5.8 min (8 faces) on 16 vCPUs, summing to 8.1 min.", "r²SCAN single point, 14 runs: from 22 s (56 atoms, 6 k-points, cell with vacuum) to 5.7 min (70 atoms, 35 k-points, cell with vacuum) on 16 vCPUs, summing to 26 min.", "r²SCAN single point, 8 runs: from 15 s (14 atoms, 112 k-points) to 2.1 min (14 atoms, 595 k-points) on 4 vCPUs (AMD EPYC), summing to 9.7 min.", "r²SCAN relaxation in a fixed cell (56 atoms, 6 k-points, cell with vacuum, 6 steps): 4.8 min on 4 vCPUs (Intel Xeon 6975P-C).", "r²SCAN relaxation in a fixed cell, 5 runs (cell with vacuum): from 39 s (42 atoms, 9 k-points, 5 steps) to 2.8 min (84 atoms, 6 k-points, 8 steps) on 16 vCPUs (AMD EPYC), summing to 7.0 min.", "r²SCAN single point with band energies, 3 runs (bands at 14 k-points, cell with vacuum): from 2.0 min (84 atoms, 12 k-points) to 4.3 min (84 atoms, 8 k-points) on 16 vCPUs (AMD EPYC), summing to 9.3 min.", "r²SCAN single point with band energies (14 atoms, 4×4×4 k-mesh, bands at 1 k-point): 11 s on 4 vCPUs (AMD EPYC).", "HSE06 single point (14 atoms, 4×4×4 k-mesh): 31 s on 16 vCPUs (AMD EPYC).", "HSE06 single point, 3 runs (6 k-points, cell with vacuum): from 3.0 min (42 atoms) to 7.4 min (56 atoms) on 16 vCPUs (AMD EPYC), summing to 16 min.", "Together these used 19 vCPU-hours.", "These runs were for 5 cuts of its faces together."]}}